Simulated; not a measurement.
{"formula": "YSb", "space_group": "Fm-3m", "property": "the elastic constants, and the bulk, shear and Young's moduli, in a hybrid", "method": {"name": "small strains in a hybrid, starting from the crystal as relaxed in PBE0", "program": "dft", "run_in": "PBE0", "as_run": ["The DFT code strained the relaxed crystal in PBE0. Its stresses are corrected for a coarse k-mesh by runs of r²SCAN. r²SCAN has next to no gap there, so that correction is rough. With unscreened exchange a metal's shear constants may be further off."], "in_general": "The crystal is strained slightly along each independent direction, in the hybrid that relaxed it and its own magnetic order. Each cell's atoms are relaxed on a coarse k-mesh, and r²SCAN's change of stress on a fine one corrects for that, except in a magnetic or correlated insulator, or where a strain nearly closes r²SCAN's gap. The moduli are Hill's means at 0 K. The DFT code relaxes the crystal and each strained cell's atoms, and gives the stresses. Our own scripts combine them and fit the constants."}, "caution": "Some of these results are doubtful; see the notes after them.", "values": {"bulk_modulus_in_GPa": 64, "shear_modulus_in_GPa": 42, "Young's_modulus_in_GPa": 102}, "structure": {"cell": {"a": 6.194}, "sites": [["Y", "4a", 0, 0, 0], ["Sb", "4b", 0.5, 0.5, 0.5]], "relaxed_in": "PBE0", "starting_structure": "a measured one from the Crystallography Open Database"}, "notes_on_the_results": {"notes": ["The DFT code strained the relaxed crystal in PBE0. Its stresses are corrected for a coarse k-mesh by runs of r²SCAN. r²SCAN has next to no gap there, so that correction is rough. With unscreened exchange a metal's shear constants may be further off.", "Elastic constants in GPa (atoms relaxed under strains of about 2%): C₁₁ = 154, C₁₂ = 19.4, C₄₄ = 29.7.", "A polycrystal, by Hill's mean: bulk modulus 64.3 GPa, shear modulus 41.5 GPa, Young's modulus 102 GPa, Poisson's ratio 0.23.", "With 1,000 k-points on the coarse mesh in place of 729, the bulk and shear moduli are 64.1 and 41.3 GPa, and single strains' stiffnesses move by up to 1%.", "Held at the hybrid's lattice and not its own, and with its atoms relaxed, r²SCAN gives a bulk modulus of 65.8 GPa and a shear modulus of 40.9 GPa."], "on_the_method": {"caveats": ["With 1,000 k-points on the coarse mesh in place of 729, the bulk and shear moduli are 64.1 and 41.3 GPa, and single strains' stiffnesses move by up to 1%."]}}, "run_times": {"this_calculation": ["r²SCAN relaxation in a fixed cell for the elastic constants (2 atoms, 19×19×19 k-mesh, 1 step): 7 s on 4 vCPUs (AMD EPYC).", "r²SCAN relaxation in a fixed cell for the elastic constants, 2 runs (2 atoms, 19×19×19 k-mesh, 1 step): 7 to 12 s each on 16 vCPUs.", "PBE0 relaxation in a fixed cell for the elastic constants, 2 runs (2 atoms, 9×9×9 k-mesh, 1 step): 32 to 44 s each on 16 vCPUs (AMD EPYC).", "r²SCAN single point for the elastic constants, 6 runs (2 atoms): from 2 s (10×10×10 k-mesh) to 27 s (19×19×19 k-mesh) on 4 vCPUs, summing to 67 s.", "PBE0 single point for the elastic constants, 2 runs (2 atoms, 10×10×10 k-mesh): 36 to 44 s each on 16 vCPUs (AMD EPYC).", "Together these used 52 vCPU-minutes."]}}